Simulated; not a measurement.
{"formula": "C17H11LaO11", "space_group": "P-1", "property": "band gap", "method": {"name": "HSE06, without phonons or spin–orbit coupling, but for the values that name the coupling", "program": "dft", "known_error": "In our tests on crystals other than halides to which it gave 4 to 6 eV, HSE06 missed 14 measured band gaps by 0.4 eV on average, nearly always too narrow, and 28 edges of absorption by as much, either way."}, "notes": ["HSE06's band edges were sought on its k-mesh, at points where the ground state's bands lie at or near their edges, and where its own levels pointed to a narrower gap. So a place that symmetry doesn't fix is usually taken from those bands, and is only rough.", "Coordinates of k are in the reciprocal axes of the conventional cell."], "values": {"band_gap_eV": 4.08, "gap_type": "indirect, but nearly direct", "valence_top_at": "zone-boundary point k = (0.5, 0, 0)", "conduction_bottom_at": "zone-boundary point k = (0, 0, 0.5)", "least_direct_gap_eV": 4.1, "least_direct_gap_at": "near k = (−0.19, 0.02, 0.23)", "band_gap_with_spin_orbit_eV": 4.08}, "structure": {"cell": {"a": 8.878, "b": 8.755, "c": 12.609, "alpha": 82.04, "beta": 69.42, "gamma": 59.58}, "sites": [["La", "2i", 0.083, 0.2686, 0.0903], ["H", "2i", 0.0573, 0.0325, 0.3514], ["H", "2i", 0.0623, 0.5431, 0.2693], ["H", "2i", 0.13, 0.5068, 0.6008], ["H", "2i", 0.1578, 0.2379, 0.5591], ["H", "2i", 0.217, 0.9005, 0.9847], ["H", "2i", 0.261, 0.6095, 0.5158], ["H", "2i", 0.3463, 0.8674, 0.3893], ["H", "2i", 0.3896, 0.9331, 0.9382], ["H", "2i", 0.3832, 0.8325, 0.7808], ["H", "2i", 0.4508, 0.6868, 0.0349], ["H", "2i", 0.4975, 0.491, 0.6408], ["C", "2i", 0.1116, 0.9806, 0.6985], ["C", "2i", 0.1537, 0.647, 0.0591], ["C", "2i", 0.1814, 0.5608, 0.249], ["C", "2i", 0.2464, 0.6178, 0.1432], ["C", "2i", 0.2404, 0.4951, 0.523], ["C", "2i", 0.2583, 0.0288, 0.6714], ["C", "2i", 0.2624, 0.1647, 0.5996], ["C", "2i", 0.2667, 0.5302, 0.3293], ["C", "2i", 0.3259, 0.1262, 0.2389], ["C", "2i", 0.3375, 0.3875, 0.8387], ["C", "2i", 0.3916, 0.9345, 0.724], ["C", "2i", 0.3972, 0.6442, 0.1171], ["C", "2i", 0.4019, 0.2049, 0.583], ["C", "2i", 0.4251, 0.5443, 0.3015], ["C", "2i", 0.4564, 0.898, 0.3717], ["C", "2i", 0.4636, 0.0309, 0.2993], ["C", "2i", 0.4877, 0.6039, 0.1955], ["O", "2i", 0.0301, 0.0154, 0.6214], ["O", "2i", 0.0721, 0.9101, 0.787], ["O", "2i", 0.0689, 0.5625, 0.0673], ["O", "2i", 0.1562, 0.7539, 0.9815], ["O", "2i", 0.1625, 0.1511, 0.2834], ["O", "2i", 0.1856, 0.4855, 0.4333], ["O", "2i", 0.2164, 0.498, 0.7947], ["O", "2i", 0.2588, 0.9857, 0.9862], ["O", "2i", 0.3204, 0.2782, 0.9106], ["O", "2i", 0.3764, 0.1799, 0.1411], ["O", "2i", 0.4103, 0.3451, 0.5231]], "relaxed_in": "r²SCAN+rVV10", "starting_structure": "a measured one from the Crystallography Open Database"}, "ground_state": {"method": "r²SCAN+rVV10", "program": "dft", "energy_above_hull_meV_per_atom": 184, "band_gap_eV": 3.25, "magnetic_order": "none"}, "notes_on_the_results": {"notes": ["Spin–orbit coupling doesn't change the gap in r²SCAN on this structure, and so is taken not to change HSE06's."]}, "run_times": {"this_property": ["HSE06 single point with band energies (80 atoms, 12 k-points, bands at 8 k-points): 55 s on 32 vCPUs (AMD EPYC).", "r²SCAN single point, 2 runs (80 atoms): 10 s (12 k-points) and 35 s (75 k-points) on 16 vCPUs (AMD EPYC).", "r²SCAN single point with band energies, 2 runs (80 atoms, 12 k-points): 30 s (bands at 46 k-points) and 40 s (bands at 96 k-points) on 16 vCPUs (AMD EPYC).", "r²SCAN+SOC single point with band energies (80 atoms, 12 k-points, with a search for the band edges over many further k-points): 46 s on 16 vCPUs (AMD EPYC).", "Together these used 72 vCPU-minutes.", "Of these, the runs added for a study of the band edges with spin–orbit coupling (methods run: r²SCAN, r²SCAN+SOC) used 43 vCPU-minutes.", "A calculation may also rest on runs that weren't added for it."]}}